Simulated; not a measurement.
{"formula": "TaW3", "space_group": "Fm-3m", "property": "dilute substitutional solute", "of": {"solute": "Cu"}, "method": {"name": "r²SCAN supercell, relaxed in a fixed cell and corrected for its strain", "program": "dft", "known_error": "In pure non-magnetic metals, plain r²SCAN missed 22 measured heats of solution by 0.13 eV on average and up to 0.5, 32 changes of volume by 0.6 Å³ and up to 3.8, with transition metals' the worst, and 18 bindings with a vacancy by 0.07 eV and up to 0.2, and all three heats at saturation were 0.3 to 0.7 eV too high; no compound was checked."}, "notes": ["One atom of Cu took the place of one of W or Ta in a supercell of 64 atoms that repeats every 11.1 Å, and the atoms were relaxed in the fixed cell. Each of three unlike sites was calculated.", "No site between the atoms was calculated. Each relaxation kept its starting symmetry, so a lower form with less would have been missed. Zero-point motion and the entropy of vibrations are left out.", "An element's sites are numbered in the order in which the structure lists them.", "The values leave out spin–orbit coupling."], "structure": {"cell": {"a": 6.39}, "sites": [["Ta", "4a", 0, 0, 0], ["W", "4b", 0.5, 0.5, 0.5], ["W", "8c", 0.25, 0.25, 0.25]], "relaxed_in": "r²SCAN", "starting_structure": "an ordered model of a disordered alloy, made by putting other elements into a structure from the Materials Project or the Crystallography Open Database and relaxing it with the learned potential PET-OMat"}, "values": {"replaces": "W", "site": ["W", "8c", 0.25, 0.25, 0.25], "heat_of_solution_from_its_element_eV": 1.69, "chemical_potential_of_the_replaced_atom_for_that_heat_from_its_element_eV": -0.03, "heat_of_solution_at_saturation_eV": 1.69, "change_of_volume_Å3_per_solute_atom": -2.4, "strongest_binding_with_a_neighbouring_vacancy_that_is_not_rare_at_that_chemical_potential_eV": 0.31, "that_vacancy_is_of": "W"}, "ground_state": {"method": "r²SCAN", "program": "dft", "energy_above_hull_meV_per_atom": 6, "magnetic_order": "none"}, "notes_on_the_results": {"notes": ["Its heat of solution on W2 is 1.69 eV, counted from fcc Cu (space group Fm-3m). That is for the growth of the host that favours the solute most, with a chemical potential, counted from the element at 0 K, of −0.03 eV for W, in equilibrium with solid TaW₂ from OQMD. It would be 1.99 eV on Ta and 2.59 eV on W1, in the growth that favours each. None of the compounds of Cu that were calculated would form first in that growth, so the heat at saturation is the same. The higher that is, the less dissolves.", "Relaxing moves the nearest atoms: 4 Ta by 0.04 Å inwards on average; 10 W by 0.01 Å inwards on average. By the cell's stress and the host's bulk modulus, each atom of Cu would shrink the crystal by 2.4 Å³, or 15% of a mean atom's volume. The Cu has next to no moment.", "Its binding energy with a vacancy of W2 at 3.19 Å is 0.31 eV, so they attract. There the Cu, which is on W2, moves 0.02 Å away from the empty site. With other neighbours it is 0.76 eV for W1 at 2.77 Å and 0.62 eV for Ta at 2.77 Å. Each is counted from the solute and the vacancy in cells of their own, with every cell corrected for its strain. A lone vacancy takes 3.85 eV on W2, 4.28 eV on Ta and 5.54 eV on W1, in the growth for which the heat of solution is given. A kind that takes over 0.3 eV more than the cheapest is rare, and its binding doesn't count."]}, "run_times": {"this_property": ["Choice of a supercell: 3 s on 16 vCPUs (AMD EPYC).", "r²SCAN single point, 3 runs (4 atoms, 3,456 k-points): 6 to 10 s each on 4 vCPUs (AMD EPYC), summing to 26 s.", "r²SCAN single point, 21 runs: from 26 s (63 atoms, 3×3×3 k-mesh, spin-polarised) to 5.6 min (63 atoms, 6×6×6 k-mesh) on 16 vCPUs, summing to 38 min.", "r²SCAN relaxation in a fixed cell, 18 runs (3×3×3 k-mesh): from 21 s (64 atoms, 3 steps) to 1.7 min (63 atoms, 7 steps) on 16 vCPUs (AMD EPYC), summing to 15 min.", "Together these used 14 vCPU-hours.", "Its runs, timed or not, include those on the perfect crystal, but not any shared ones behind its elements' energies and its competing phases."]}}